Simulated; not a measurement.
{"formula": "(H3O)LiSO4", "space_group": "Pna2_1", "property": "point defect", "of": {"defect": "N on O's site", "site": ["O", "4a", 0.0133, 0.2995, 0.4678]}, "method": {"name": "HSE06 supercell at one k-point, with the atoms held where r²SCAN left them after a search in PBEsol, and corrected for its size", "program": "VASP 6.6.1, with our DFT code for the band gap and the permittivities, and pydefect 0.10.1 for the correction"}, "notes": ["Only the nearest neighbours are listed, so longer bonds may be left out.", "The remaining notes are on the crystal's structure and ground state.", "The gap in r²SCAN is typically 20 to 30% too narrow, by our tests."], "caution": "Some of these results are doubtful; see the notes after them.", "structure": {"cell": {"a": 8.425, "b": 8.345, "c": 5.622}, "sites": [["Li", "4a", 0.1989, 0.0825, 0], ["H", "4a", 0.01, 0.1793, 0.4846], ["H", "4a", 0.0926, 0.6471, 0.923], ["H", "4a", 0.1003, 0.3388, 0.3594], ["S", "4a", 0.1891, 0.9361, 0.5024], ["O", "4a", 0.0133, 0.2995, 0.4678], ["O", "4a", 0.0221, 0.9887, 0.5301], ["O", "4a", 0.1984, 0.7753, 0.4032], ["O", "4a", 0.2319, 0.554, 0.8396], ["O", "4a", 0.2322, 0.4427, 0.2392]], "relaxed_in": "r²SCAN", "starting_structure": "a calculated one from the Materials Cloud three-dimensional crystals database, as copied in the data set Massive Atomic Diversity"}, "values": {"host_band_gap_eV": 7.69, "stable_charges": [1, 0, -1], "transition_levels": [{"charges": "+1/0", "above_valence_band_eV": 2.1, "below_conduction_band_eV": 5.59}, {"charges": "0/-1", "above_valence_band_eV": 2.13, "below_conduction_band_eV": 5.56}]}, "ground_state": {"method": "r²SCAN", "program": "our DFT code", "energy_above_hull_meV_per_atom": 10, "magnetic_order": "none"}, "notes_on_the_results": {"notes": ["Charges from +3 to −1 were calculated, in a supercell of 80 atoms whose images lie 10.1 Å apart. There, at one mean-value k-point, away from Γ, VASP relaxed 16 defect structures with PBEsol, and then, with r²SCAN, the best at each charge that the defect held. A relaxation stops, often at its first step in the second functional, once it is predicted to gain under 4 meV more in the first or 8 meV in the second, and that gain is counted. One that runs out of steps may have up to 50 meV left. The size correction (after Kumagai and Oba) uses a static permittivity of 5.0 to 6.6 by axis. Of three sites it is on the one that is lowest at a charge of −1, by 1.19 and 1.98 eV in PBEsol. Its other charges were started only there, and on another site its levels may differ. Of the five sites that O has, only three were calculated.", "VASP then ran HSE06 on three of the defect's structures and on the perfect cell, with the atoms held. Those are the states that were stable in r²SCAN or might become so, and the hybrid hasn't tested any other charge. The valence-band top is the perfect cell's highest level, moved by r²SCAN's step from its k-point to the true top, and the gap of 7.7 eV is HSE06's by our DFT code.", "As the Fermi level rises through the gap, the defect's charge goes from +1 to 0, then −1. (+1/0) lies 2.10 eV above the valence-band top and 5.59 eV below the conduction-band bottom. (0/−1) lies 2.13 eV above the valence-band top and 5.56 eV below the conduction-band bottom.", "Counting from the valence-band top, the study from r²SCAN's energies, in the same gap, has (+1/0) at 1.83 eV; (0/−1) at 2.22 eV.", "At a charge of −1, it has 3 H at 1.02 Å, where O had 3 H at 1.01 Å, and lies 0.8 Å off the site, and one H atom has moved 1.2 Å off its site. At a charge of 0, with one unpaired electron and 81% of the atoms' spin on one N, it has 3 H at 1.03 Å, where O had 3 H at 1.01 Å, and lies 0.3 Å off the site, and one H atom has moved 1.3 Å off its site. At a charge of +1, it has 3 H at 1.04 to 1.07 Å, where O had 3 H at 1.01 Å, and lies 0.8 Å off the site, and 2 H atoms have moved 1.0 to 1.1 Å off their sites.", "The charge 0 is stable by only 0.01 eV, which is within this method's error, so it may not be stable at all. HSE06 often makes so wide a gap too narrow, by a few tenths of an eV or, in the widest, by over 2 eV, so levels may lie further from one edge or both than is given, and one just inside the true gap may be missed."], "on_the_method": {"known_error": "Only two deep acceptors' levels were checked, which were 0.06 and 0.13 eV deeper than measured."}}, "run_times": {"this_property": ["Our DFT code, r²SCAN single point, 2 runs (40 atoms): 11 s (24 k-points) and 45 s (120 k-points) on 4 vCPUs (Intel Xeon 6975P-C).", "Our DFT code, HSE06 single point (40 atoms, 16 k-points): 60 s on 16 vCPUs (AMD EPYC).", "Our DFT code, r²SCAN single point with band energies (40 atoms, 54 k-points, bands at 4 k-points): 14 s on 16 vCPUs (AMD EPYC).", "Our DFT code, r²SCAN DFPT Γ-point phonons, permittivity and Born charges with their ground state (40 atoms, 24 k-points, further k-points of its own for the field's response): 3.0 min on 4 vCPUs (AMD EPYC 9R45).", "pydefect, finite-size charge corrections, 17 runs: 2 to 4 s each on 4 vCPUs, summing to 43 s.", "Its runs, timed or not, include those on the perfect crystal, and the semilocal search for the defect's structures."]}}